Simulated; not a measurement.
{"formula": "Hf3N4", "space_group": "I-43d", "property": "self-trapping of a carrier as a small polaron", "of": {"carrier": "hole"}, "method": {"name": "r²SCAN supercell at one k-point, searched from several distortions in PBEsol, with the carrier's self-interaction avoided by taking its energy from an orbital of the distorted, neutral cell and its forces from a run with a twentieth of it", "program": "VASP 6.6.1, with our DFT code for the permittivities", "known_error": "In 34 cases in oxides and halides, of which only three were free holes, it agreed with measurement on whether a carrier traps itself."}, "notes": ["A starting distortion around a single atom was calculated for N, and for no other element.", "The values leave out spin–orbit coupling.", "The remaining notes are on the crystal's structure and ground state.", "The measured crystal that matches it was made under high pressure, and may be only metastable at normal pressure.", "A real form can lie above another if it is made at high pressure or temperature. DFT can also misrank two forms, as r²SCAN puts rutile above anatase, and hcp Co above bcc.", "The gap in r²SCAN is typically 20 to 30% too narrow, by our tests.", "With spin–orbit coupling a gap in r²SCAN is usually too narrow, so it needn't be nearer the real one than the gap without."], "caution": "The crystal's structure or ground state is in some doubt; see the notes after the results.", "structure": {"cell": {"a": 6.708}, "sites": [["Hf", "12a", 0.375, 0, 0.25], ["N", "16c", 0.0649, 0.0649, 0.0649]], "relaxed_in": "r²SCAN", "starting_structure": "a measured one from the Crystallography Open Database"}, "values": {"trapping_energy_eV": 0.0}, "ground_state": {"method": "r²SCAN", "program": "our DFT code", "energy_above_hull_meV_per_atom": 87, "magnetic_order": "none"}, "notes_on_the_results": {"notes": ["The supercell has 56 atoms, and its images lie 9.5 Å apart. In that cell, at one mean-value k-point, away from Γ, VASP relaxed one starting distortion with PBEsol, in which it never bound the hole, and then that one with r²SCAN. In r²SCAN, at that k-point, the undistorted cell's highest filled orbital is 82% on N and 18% on Hf, counting only what lies within spheres about the atoms.", "No self-trapped hole was found. From the likeliest starting structure it spread too far to count as localised in both functionals, even when the forces that it exerts on the atoms were artificially increased. So the trapping energy is given as 0. A large polaron, wider than the cell, isn't ruled out.", "The remaining notes are on the crystal's structure and ground state.", "The crystal lies 87 meV per atom above another structure of this formula, one from OQMD in space group C2/m."]}, "run_times": {"this_property": ["Our DFT code, r²SCAN DFPT Γ-point phonons, permittivity and Born charges with their ground state (14 atoms, 6×6×6 k-mesh, further k-points of its own for the field's response): 65 s on 16 vCPUs (AMD EPYC)."]}}